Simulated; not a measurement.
{"property": "capture of carriers at a defect's level", "host": "monoclinic HfO₂", "formula": "HfO2", "space_group": "P2_1/c", "defect": "Nb on a site of Hf next to S on a site of O", "symbol": "Nb_Hf–S_O", "level": "(+1/0)", "lies_on": "site 2 of O's 2 kinds (3 Hf at a mean 2.08 Å in the crystal)", "series": ["Capture at the levels of Nb_Hf–S_O in monoclinic HfO₂", "Capture at the (+1/0) level of Nb_Hf in monoclinic HfO₂, alone and with a neighbouring defect", "Capture at the (+1/0) level of S_O in monoclinic HfO₂, alone and with a neighbouring defect"], "method": "Every value is calculated by DFT, and not measured, in our plane-wave PAW DFT code. Each is under its method's name: the screened hybrid HSE06; DD-r²SCAN, which is r²SCAN with a share of 1/ε∞ = 0.22 of unscreened exact exchange; the middle-range hybrid HISS; or plain r²SCAN, whose gap is too narrow. The cell has 144 sites, on r²SCAN's lattice, with one mean-value k-point and smooth cutoffs centred on 510 eV (HSE06 and HISS) and 540 eV (DD-r²SCAN and r²SCAN). Each charge's start came from a search of many sites, shapes and spins in r²SCAN and HSE06, on an earlier build. HSE06 relaxed those starts. To find two states that a downhill path joins, one charge's structure is then given the other charge and relaxed. Each method relaxed both states at those spins, and followed each along the line through the minima, with closed shells kept unpolarised. Lower electronic states were searched for at both minima's structures, and not at the other points. The points take a looser SCF tolerance than the default, which moved a test's energy by under 0.2 meV. Where the carrier leaves its orbital on the defect, the difference of the two curves is extended as a straight line. Levels have Kumagai and Oba's correction (Phys. Rev. B 89, 195205), and count from that method's own band edges. The ions beyond the cell are added, as a second vibration that a point charge displaces, to the relaxation energies, Huang–Rhys factors, light, barriers and cross-sections. Cross-sections follow Alkauskas, Yan and Van de Walle (Phys. Rev. B 90, 075202), on each method's anharmonic curves. All take HSE06's electron–phonon coupling with the bands within 26 meV of the edge, uncorrected for the cell's charge, and a point charge's Sommerfeld factor at HSE06's harmonic mean mass. That analysis is by our own code. There is no spin–orbit coupling, dispersion term, vibrational entropy or narrowing of the gap by vibrations.", "lab_check": {"result": "This kind missed most of the marks that were set before it was compared with measurements. Only its levels passed. The figures are HSE06's, mostly for Si, Ge and GaN, and no gate oxide or silicon nitride was checked.", "levels": "Passed in HSE06 and DD-r²SCAN, and missed in the other two. 55 of 57 were found, and missed by 0.13 eV on average (10% of the gap), and by up to 0.67. DD-r²SCAN's missed by 0.13, HISS's by 0.18 and r²SCAN's by 0.28. Differences within a host missed by 0.14 eV, which is 90% of their mean size, though those over 0.2 eV had the right sign in 93% of pairs. The only three in oxides (Ga₂O₃ and ZnO) were all about 0.4 eV too shallow (34 to 71% of their depth). HSE06's gaps of GaN and AlN are 8% too narrow, and the other hybrids' 5 to 16% too wide. Oxides' gaps may be further off.", "relaxation_energies": "Missed. 20 were too large by 0.17 eV on average (53% of the measured mean), as an offset and not a factor, and the other hybrids' were larger still. In GaN about 0.07 eV of that comes from how the measured ones are defined. Changes within a host were good to 28%, and those over 0.1 eV had the right sign in 96% of pairs. Ten phonon energies were 37% too low, largely as they leave out the ions beyond the cell.", "light": "Missed. All 16 energies were too low, by 0.45 eV on average (17%; DD-r²SCAN's missed by 12% and HISS's by 11%) and by up to 1.3 in ZnO, though changes over 0.2 eV within a host all had the right sign. Ten widths in GaN were within 11% on average, but their order was unreliable.", "cross_sections": "Missed badly. 30 of 44 got a value. The 16 that release under three times their relaxation energy were off by a median factor of 10, and by up to 10⁵. The other 14 were off by a median factor of about 6,000, and by up to 10¹⁰ or more, nearly all too low, as were all 7 at attractive centres.", "barriers": "Missed. The cross-sections' own had a value for only 11, which missed by 0.02 eV on average, or as much as their size. Of the 16 classical barriers on the curves, 8 were under 0.1 eV, and the rest were 0.12 to 2.3 eV. So a high barrier or a small cross-section here doesn't show that the real capture is slow."}, "known_error": "A random sample, of 69 levels of 25 defects, was repeated in HSE06 in a cell about twice as large, at one k-point. In gaps over 2 eV the levels moved by 0.3% of the gap on average, the relaxation energies by 1.5% of their mean and the barriers by 5% of theirs. In narrower gaps those were 1.3%, 7% and 27%, the last mostly in a few cases. Cross-sections typically moved under twofold, but at worst by over 10⁵ (in Ge). By the later, fuller set of those repeats, about one in nine distances between the minima, and one in seven Huang–Rhys factors, moved by 10% or more. Searching 26 crossings in all coordinates changed their barriers by about 20% of their mean, and lowered 5 by over 0.1 eV. In a small cell, VASP's HSE06 repeated 172 sums of the two relaxation energies to 0.3% of their mean in the wider gaps, and to 0.5% in the narrower. In one more it ended in another electronic state, and was 55% higher. A barrier that rests on an extended curve is rough. Searching 61 defects again, with three times the random moves, found a lower state at 7 of their 183 stable charges (4%).", "definitions": "Q is the mass-weighted distance along the straight line from the higher charge's minimum (x = 0) to the lower's (x = 1). A charge's relaxation energy is its energy at the other's structure above its own minimum. Its phonon energy is from the cell's curvature along Q about that minimum, and its Huang–Rhys factor counts the phonons in its relaxation. A barrier on the curves is the least classical energy at which the two states meet, with the carrier at its band's edge. Tunnelling or a crossing off the line can make a real activation energy far lower, and a repulsive centre's field adds to it. Marcus's is (released − λ)²/4λ, for the mean relaxation energy λ, where the two are within twofold. A capture is inverted if it releases more than the final charge's relaxation energy. Light's energies are vertical ones, between the level and that band's edge. They're given where they lie in the gap and both charges keep the carrier on the defect, and don't show that it glows. A width is at half height, for a Gaussian. It takes one vibration along the line for all those in the cell, and so is narrower than they would give wherever soft and stiff ones both take part. A cross-section is for direct capture by many phonons alone, into one final structure, and is the coefficient over √(3kT/m), with the density-of-states mass. It leaves out capture through excited or hydrogen-like states, other vibrations, Auger capture and light, so a real one can be far larger. The carrier is taken to be in its band, though many oxides trap holes by themselves. A host's atom between the sites, with an empty site beside it, has sometimes just swung aside by about 1 Å, with its bonds whole. A small v is a vacancy.", "notes_with_values_in_HSE06_unless_they_name_another_method": ["In this host HSE06 traps a hole with no defect, about 0.11 eV from its band's edge. So a defect binds one only by as much as its level is deeper than that.", "Some of these results are doubtful; see the notes after them."], "band_gap_eV": {"HSE06": 5.72, "DD-r²SCAN": 6.58, "HISS": 6.58, "r²SCAN": 4.59}, "level_above_valence_band_eV": {"HSE06": 3.71, "DD-r²SCAN": 4.06, "HISS": 4.09, "r²SCAN": 3.08}, "distance_between_the_minima_u½Å": {"HSE06": 1.45, "DD-r²SCAN": 1.43, "HISS": 1.42, "r²SCAN": 1.39}, "longest_move_of_an_atom_Å": {"HSE06": 0.13, "DD-r²SCAN": 0.13, "HISS": 0.13, "r²SCAN": 0.12}, "part_of_each_relaxation_energy_from_ions_beyond_the_cell_eV": 0.28, "states": [{"charge": 1, "net_spin_μB": 0, "structure_in_HSE06": "One Nb lies on a 7-fold site of Hf, with 6 O at 1.92 to 2.24 Å and 1 S at 2.32 Å. One S lies 0.71 Å from a 3-fold site of O, with 1 Nb at 2.32 Å, 2 Hf at 2.41 to 2.57 Å and 9 O at 2.63 to 2.99 Å. Those two atoms are 2.32 Å apart. Only an atom's twelve nearest neighbours are counted, and others may be as near as the last.", "relaxation_energy_eV": {"HSE06": 0.82, "DD-r²SCAN": 0.85, "HISS": 0.89, "r²SCAN": 0.75}, "phonon_energy_meV": {"HSE06": 48, "DD-r²SCAN": 49, "HISS": 52, "r²SCAN": 46}, "Huang_Rhys_factor": {"HSE06": 15.0, "DD-r²SCAN": 15.0, "HISS": 15.0, "r²SCAN": 14.0}}, {"charge": 0, "net_spin_μB": 1, "structure_in_HSE06": "One Nb lies on a 7-fold site of Hf, with 6 O at 2.03 to 2.29 Å and 1 S at 2.32 Å. One S lies 0.69 Å from a 3-fold site of O, with 1 Nb at 2.32 Å, 3 Hf at 2.39 to 3.04 Å and 8 O at 2.66 to 3.01 Å. Those two atoms are 2.32 Å apart. Only an atom's twelve nearest neighbours are counted, and others may be as near as the last.", "relaxation_energy_eV": {"HSE06": 0.86, "DD-r²SCAN": 0.89, "HISS": 0.94, "r²SCAN": 0.77}, "phonon_energy_meV": {"HSE06": 48, "DD-r²SCAN": 49, "HISS": 52, "r²SCAN": 46}, "Huang_Rhys_factor": {"HSE06": 16.0, "DD-r²SCAN": 16.0, "HISS": 16.0, "r²SCAN": 14.0}}], "electron_capture": {"reaction": "Nb_Hf–S_O(+1) + e⁻ → Nb_Hf–S_O(0)", "centre": "attractive", "energy_released_eV": {"HSE06": 2.01, "DD-r²SCAN": 2.52, "HISS": 2.49, "r²SCAN": 1.51}, "barrier_rests_on_an_extended_curve_in": "HSE06 and HISS", "Marcus's_barrier_eV": {"HSE06": 0.41, "DD-r²SCAN": 0.78, "HISS": 0.68, "r²SCAN": 0.18}, "emitted_light_eV": {"HSE06": 1.15, "DD-r²SCAN": 1.63, "HISS": 1.55, "r²SCAN": 0.74}, "its_width_at_0_K_eV": {"HSE06": 0.53, "DD-r²SCAN": 0.54, "HISS": 0.57, "r²SCAN": 0.5}, "absorbed_light_that_frees_the_carrier_eV": {"HSE06": 2.84, "DD-r²SCAN": 3.37, "HISS": 3.38, "r²SCAN": 2.26}, "doubts_on_the_cross_section": "With the coupling at Nb_Hf–S_O(+1) instead, HSE06 gives 1.1e-18 cm². An attractive centre often captures much faster through its hydrogen-like states.", "direct_multiphonon_cross_section_at_300_K_cm²": {"HSE06": 3e-17, "DD-r²SCAN": 4.7e-20, "HISS": 3.5e-19, "r²SCAN": 1.6e-15}, "its_range_among_the_hybrids_in_decades": 2.8, "in_HSE06": {"coupling_eV_per_u½Å": 0.034, "coupling_taken_at": "Nb_Hf–S_O(0)", "Sommerfeld_factor_at_300_K": 10.0, "coefficient_at_300_K_cm³_per_s": 2.8e-10, "cross_section_cm²": {"150 K": 2.3e-17, "450 K": 6.4e-17}, "its_activation_energy_near_300_K_eV": 0.03}}, "hole_capture": {"reaction": "Nb_Hf–S_O(0) + h⁺ → Nb_Hf–S_O(+1)", "centre": "neutral", "energy_released_eV": {"HSE06": 3.71, "DD-r²SCAN": 4.06, "HISS": 4.09, "r²SCAN": 3.08}, "barrier_on_the_curves_eV": {"HSE06": "over 2.5", "DD-r²SCAN": "over 2.5", "HISS": "over 2.5"}, "Marcus's_barrier_eV": {"HSE06": 2.44, "DD-r²SCAN": "over 2.5", "HISS": "over 2.5", "r²SCAN": 1.76}, "emitted_light_eV": {"HSE06": 2.88, "DD-r²SCAN": 3.21, "HISS": 3.19, "r²SCAN": 2.33}, "its_width_at_0_K_eV": {"HSE06": 0.51, "DD-r²SCAN": 0.52, "HISS": 0.54, "r²SCAN": 0.49}, "absorbed_light_that_frees_the_carrier_eV": {"HSE06": 4.57, "DD-r²SCAN": 4.95, "HISS": 5.02, "r²SCAN": 3.85}, "doubts_on_the_cross_section": "In HSE06 the capture releases over three times its relaxation energy, where one vibration gives far too little, and other routes usually take over.", "direct_multiphonon_cross_section_at_300_K_cm²": {"HSE06": "under 1e-24", "DD-r²SCAN": "under 1e-24", "HISS": "under 1e-24", "r²SCAN": "under 1e-24"}, "in_HSE06": {"coupling_eV_per_u½Å": 0.032, "coupling_taken_at": "Nb_Hf–S_O(+1)", "Sommerfeld_factor_at_300_K": 1.0}}, "agreement_between_methods": {"the_level_lies": {"in the gap's upper half": "HSE06, DD-r²SCAN, HISS and r²SCAN"}, "the_lower_barrier_on_the_curves_is": {"the electron's": "HSE06, DD-r²SCAN, HISS and r²SCAN"}, "the_electron's_capture_is": {"inverted": "HSE06, DD-r²SCAN, HISS and r²SCAN"}, "the_hole's_capture_is": {"inverted": "HSE06, DD-r²SCAN, HISS and r²SCAN"}, "range_of_λ_among_the_hybrids_as_percent_of_its_mean": 8}, "atoms_in_HSE06": {"orbital_that_takes_the_carrier": "By Löwdin's projections at x = 0.5 and one k-point, which can make like atoms differ, it has 71% on Nb1 (mostly d), and 1% on the half of the atoms that is furthest from the defect.", "bonds_and_near_distances_that_change_most_Å_from_+1_to_0": ["O1–Nb1 1.918 → 2.061", "Hf4–O1 2.168 → 2.047", "Hf3–O1 2.224 → 2.126", "O3–Nb1 2.020 → 2.098", "O8–Hf4 2.192 → 2.255", "O2–Nb1 1.975 → 2.028"], "columns": "atom | place at x = 0, in Å from the defect's middle | move to x = 1, in Å | moments at x = 0 and 1, in μB | Bader charges likewise", "nearest_atoms": ["Nb1 | -0.53 -1.03 0.11 | -0.02 0.02 0.00 | 0.00 0.74 | 2.80 2.44", "S1 | 0.53 1.03 -0.11 | 0.01 0.00 -0.02 | 0.00 0.04 | -1.06 -1.10", "O1 | 1.20 -1.84 0.27 | 0.08 -0.08 0.06 | 0.00 0.04 | -1.27 -1.33", "O2 | -1.03 -2.31 -1.30 | -0.01 -0.01 -0.05 | 0.00 0.02 | -1.34 -1.37", "O3 | -1.47 -2.40 1.25 | -0.04 -0.06 0.03 | 0.00 0.03 | -1.35 -1.37", "O4 | -1.99 0.19 1.00 | -0.05 0.05 0.04 | 0.00 0.02 | -1.36 -1.38", "O5 | 0.18 -0.44 2.11 | -0.01 -0.01 -0.01 | 0.00 0.00 | -1.32 -1.33", "O6 | -1.46 0.13 -1.57 | -0.05 0.03 -0.03 | 0.00 0.01 | -1.37 -1.38", "Hf1 | 2.77 1.88 -0.38 | -0.01 0.00 0.00 | 0.00 0.01 | 2.68 2.67", "Hf2 | 0.06 1.40 -2.60 | 0.00 0.00 0.00 | 0.00 0.01 | 2.71 2.70", "O7 | 1.52 3.47 0.23 | 0.01 0.02 0.00 | 0.00 0.00 | -1.35 -1.35", "Hf3 | 2.05 -1.24 2.24 | -0.02 -0.03 -0.03 | 0.00 0.01 | 2.78 2.77", "Hf4 | 2.52 -3.42 -0.42 | -0.02 0.03 0.02 | 0.00 0.01 | 2.78 2.77", "O8 | 3.59 -4.93 -1.59 | 0.02 -0.02 -0.01 | 0.00 0.00 | -1.40 -1.41"]}, "curves_in_HSE06": {"columns": "x | Q in u½Å | the cell's energy in eV above its own minimum, of Nb_Hf–S_O(+1) | of Nb_Hf–S_O(0). Brackets mark a point that the curve leaves out, as one charge's electrons are changing their state there or before it, and a dash one that wasn't obtained.", "points": ["-1.94 | -2.82 | 2.628 | –", "-1.47 | -2.13 | 1.423 | –", "-0.99 | -1.44 | 0.619 | (2.278)", "-0.50 | -0.73 | 0.150 | 1.294", "0.00 | 0.00 | 0.000 | 0.577", "0.25 | 0.36 | 0.035 | 0.325", "0.50 | 0.73 | 0.139 | 0.144", "0.75 | 1.09 | 0.308 | 0.036", "1.00 | 1.45 | 0.540 | 0.000", "1.49 | 2.17 | 1.179 | 0.139", "2.03 | 2.95 | 2.135 | 0.600", "2.57 | 3.73 | 3.394 | 1.403", "3.13 | 4.55 | 5.024 | 2.607"]}, "host_crystal": {"primitive_cell_Å": ["5.1136 0.0000 -0.0068", "0.0000 5.1816 0.0000", "-0.8647 0.0000 5.2237"], "supercell_matrix": [[-1, 2, -1], [1, 2, 1], [2, -1, -1]], "nearest_image_Å": 12.4, "means_over_directions_in_r²SCAN": {"optical_permittivity": 4.55, "static_permittivity": 17.6, "mean_longitudinal_optical_phonon_meV": 83}, "masses_of_one_band_and_valley_in_HSE06": {"electron": {"density_of_states": 1.6, "harmonic_mean": 1.3}, "hole": {"density_of_states": 3.1, "harmonic_mean": 2.7}}}, "notes_on_the_results": {"notes_with_values_in_HSE06_unless_they_name_another_method": ["This Nb_Hf–S_O(0) lies 0.05 eV above the lowest that was found at that charge. The level between the two charges' lowest states is at 3.65 eV from the valence band's edge.", "When the lowest Nb_Hf–S_O(0) was given a hole, it relaxed to a state 0.07 eV above the lowest Nb_Hf–S_O(+1)."]}, "run_times": ["HSE06 relaxation and search for lower electronic states in our DFT code, 4 runs (144 atoms): 33 to 70 s each on one H100.", "HSE06 in our DFT code: both charges' relaxations, the points of both curves, and the searches for lower electronic states (144 atoms): 289 s on one H100.", "HSE06 relaxation of the perfect supercell, and band edges in the primitive cell, in our DFT code (144 atoms): 19 s on one H200.", "HSE06 electron–phonon couplings with the band edges in our DFT code (144 atoms): 192 s on one H100.", "DD-r²SCAN in our DFT code: both charges' relaxations, the points of both curves, and the searches for lower electronic states (144 atoms): 368 s on one H100.", "DD-r²SCAN relaxation of the perfect supercell, and band edges in the primitive cell, in our DFT code (144 atoms): 17 s on one H200.", "HISS in our DFT code: both charges' relaxations, the points of both curves, and the searches for lower electronic states (144 atoms): 374 s on one H100.", "HISS relaxation of the perfect supercell, and band edges in the primitive cell, in our DFT code (144 atoms): 49 s on one H200.", "r²SCAN in our DFT code: both charges' relaxations, the points of both curves, and the searches for lower electronic states (144 atoms): 1,445 s on 32 vCPUs (AMD EPYC 9755).", "r²SCAN relaxation of the perfect supercell, and band edges in the primitive cell, in our DFT code (144 atoms): 20 s on 32 vCPUs (AMD EPYC)."]}